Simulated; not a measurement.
{"formula": "Sc2PtSi2", "space_group": "Immm", "property": "plasma frequency and Fermi velocity", "method": {"name": "r²SCAN", "program": "The DFT code and BoltzTraP2 26.3.1", "known_error": "In our tests on 28 metals, its plasma frequencies missed the measured ones by 13% in the median and were mostly too high, most of all in the magnets Fe and FeSn, at 1.7 and 2.6 times the measured."}, "notes": ["BoltzTraP2 interpolated the bands from 1024 irreducible k-points. The sums over the Fermi surface are at 300 K, without spin–orbit coupling. The plasma frequency is Drude's, unscreened. All electrons are taken to have one mean free path λ, which isn't calculated. Correlations that make electrons heavier are left out."], "caution": "The crystal's structure or ground state is in some doubt; see the notes after the results.", "values": {"plasma_frequency_eV": 4.14, "rms_fermi_velocity_1e5_m_per_s": 4.3, "resistivity_times_mean_free_path_1e-16_ohm_m2": 13.0, "lowest_plasma_frequency_eV": 2.63, "highest_plasma_frequency_eV": 5.09, "resistivity_times_mean_free_path_along_best_axis_1e-16_ohm_m2": 8.85, "resistivity_times_mean_free_path_along_worst_axis_1e-16_ohm_m2": 30.3}, "structure": {"cell": {"a": 3.867, "b": 5.314, "c": 8.303}, "sites": [["Sc", "4i", 0, 0, 0.2925], ["Pt", "2b", 0, 0.5, 0.5], ["Si", "4g", 0, 0.2753, 0]], "relaxed_in": "r²SCAN", "starting_structure": "a calculated one from the Alexandria database"}, "ground_state": {"method": "r²SCAN", "program": "dft", "energy_above_hull_meV_per_atom": 81, "magnetic_order": "none"}, "notes_on_the_results": {"notes": ["The plasma frequency is 5.09 eV along a, 4.31 along b and 2.63 along c, with a root mean square of 4.14. On their own k-mesh, these sums have 0.61 states per eV and atom at the Fermi level.", "The resistivity times λ is 8.85 × 10⁻¹⁶ Ω m² along a, 11.8 along b and 30.3 along c, with a harmonic mean of 13.0.", "The remaining notes are on the crystal's structure and ground state.", "Another structure of this formula, one from OQMD in space group P4/mbm, lies 80 meV per atom below the crystal."]}, "run_times": {"this_property": ["r²SCAN single point with band energies, 4 runs (5 atoms, 576 k-points): from 12 s to 26 s (both of those: bands at 320 k-points) on 4 vCPUs (Intel Xeon), summing to 78 s.", "r²SCAN single point with band energies (5 atoms, 576 k-points, bands at 1,024 k-points): 11 s on 16 vCPUs (Intel Xeon).", "BoltzTraP2, band interpolation and Boltzmann transport, 3 runs (5 atoms, 4 bands): from 5 s (152 irreducible k-points) to 12 s (1,024 irreducible k-points) on 4 vCPUs (Intel Xeon), summing to 24 s.", "Together these used 9.7 vCPU-minutes."]}}